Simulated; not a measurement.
{"formula": "Zn2V3O8", "space_group": "P1", "property": "electric field gradients and quadrupole couplings", "method": {"name": "r²SCAN+U (U = 1 eV on V)", "program": "dft", "known_error": "In our tests on 74 crystals, none a known magnet or with a U, 83 quadrupole couplings lay typically 10% from the measured ones, but small ones can be far off, and in four salts with nearly degenerate d orbitals Fe's Mössbauer splittings were mostly 1.6 to 3 times too large."}, "notes": ["The gradients are for atoms at rest. Vzz is the tensor's principal value of largest size. A coupling is the size of eQVzz/h, for the isotope's tabulated quadrupole moment Q (Stone, IAEA, INDC(NDS)-0833, 2021). A site's number counts its element's sites in the structure's order.", "The gradients are those of the magnetic state, whose order, uneven filling of the orbitals or slight distortion can give a site a gradient or an asymmetry that the structure's symmetry forbids. Where it makes a site's atoms differ, the largest is given. An NQR line leaves out the hyperfine field of that order, which would split it.", "The remaining notes are on the crystal's structure and ground state.", "r²SCAN+U can choose the wrong magnetic order, or give one to a crystal that really has none.", "A U can give moments to a compound with one d electron that really has none, as it does the metal SrVO₃, and VO₂, whose ions really pair.", "With a U, an order of the d orbitals can distort a crystal far more than it really does."], "caution": "Some of these results are doubtful; see the notes after them.", "values": {"sites": {"Zn1": {"Vzz_1e21_V_per_m2": -3.2, "asymmetry": 0.61, "isotope": "67Zn", "quadrupole_coupling_size_MHz": 9.43, "highest_NQR_line_MHz": 2.66}, "Zn2": {"Vzz_1e21_V_per_m2": -3.31, "asymmetry": 0.76, "isotope": "67Zn", "quadrupole_coupling_size_MHz": 9.77, "highest_NQR_line_MHz": 2.69}, "V1": {"Vzz_1e21_V_per_m2": 5.18, "asymmetry": 0.29, "Vzz_axis": "at 17° to its shortest bond (to O)", "isotope": "51V", "quadrupole_coupling_size_MHz": 6.51, "highest_NQR_line_MHz": 1.38}, "V2": {"Vzz_1e21_V_per_m2": 6.65, "asymmetry": 0.17, "Vzz_axis": "towards a neighbouring O", "isotope": "51V", "quadrupole_coupling_size_MHz": 8.37, "highest_NQR_line_MHz": 1.79}, "V3": {"Vzz_1e21_V_per_m2": 3.59, "asymmetry": 0.39, "Vzz_axis": "towards a neighbouring O", "isotope": "51V", "quadrupole_coupling_size_MHz": 4.51, "highest_NQR_line_MHz": 0.952}, "O1": {"Vzz_1e21_V_per_m2": 4.09, "asymmetry": 0.61, "isotope": "17O", "quadrupole_coupling_size_MHz": 2.53, "highest_NQR_line_MHz": 0.715}, "O2": {"Vzz_1e21_V_per_m2": 2.82, "asymmetry": 0.41, "isotope": "17O", "quadrupole_coupling_size_MHz": 1.74, "highest_NQR_line_MHz": 0.507}, "O3": {"Vzz_1e21_V_per_m2": 3.48, "asymmetry": 0.84, "isotope": "17O", "quadrupole_coupling_size_MHz": 2.15, "highest_NQR_line_MHz": 0.584}, "O4": {"Vzz_1e21_V_per_m2": 3.44, "asymmetry": 0.99, "isotope": "17O", "quadrupole_coupling_size_MHz": 2.13, "highest_NQR_line_MHz": 0.564}, "O5": {"Vzz_1e21_V_per_m2": 2.49, "asymmetry": 0.67, "isotope": "17O", "quadrupole_coupling_size_MHz": 1.54, "highest_NQR_line_MHz": 0.431}, "O6": {"Vzz_1e21_V_per_m2": -3.7, "asymmetry": 0.87, "isotope": "17O", "quadrupole_coupling_size_MHz": 2.29, "highest_NQR_line_MHz": 0.619}, "O7": {"Vzz_1e21_V_per_m2": 2.82, "asymmetry": 0.84, "isotope": "17O", "quadrupole_coupling_size_MHz": 1.75, "highest_NQR_line_MHz": 0.475}, "O8": {"Vzz_1e21_V_per_m2": 3.4, "asymmetry": 0.65, "isotope": "17O", "quadrupole_coupling_size_MHz": 2.11, "highest_NQR_line_MHz": 0.591}}}, "structure": {"cell": {"a": 4.987, "b": 5.876, "c": 5.894, "alpha": 60.18, "beta": 89.2, "gamma": 72.54}, "sites": [["Zn", "1a", 0, 0, 0], ["Zn", "1a", 0.2793, 0.2439, 0.3809], ["V", "1a", 0.1148, 0.644, 0.677], ["V", "1a", 0.6235, 0.6022, 0.9562], ["V", "1a", 0.6321, 0.6177, 0.4164], ["O", "1a", 0.392, 0.4197, 0.5555], ["O", "1a", 0.3928, 0.8435, 0.5782], ["O", "1a", 0.3993, 0.4041, 0.0271], ["O", "1a", 0.42, 0.8452, 0.0694], ["O", "1a", 0.8636, 0.4021, 0.2879], ["O", "1a", 0.8798, 0.8292, 0.3446], ["O", "1a", 0.8825, 0.4028, 0.7869], ["O", "1a", 0.8982, 0.8279, 0.8132]], "relaxed_in": "r²SCAN+U (U = 1 eV on V)", "starting_structure": "a calculated one from the Alexandria database"}, "ground_state": {"method": "r²SCAN+U", "program": "dft", "energy_above_hull_meV_per_atom": 30, "magnetic_order": "ferrimagnetic"}, "notes_on_the_results": {"notes": ["By Löwdin's projections, V1's d orbitals hold 3.16 electrons, and dxy + dx²−y² − (dxz + dyz)/2 − dz² is +0.54, with z along the axis of Vzz; V2's d orbitals hold 3.19 electrons, and dxy + dx²−y² − (dxz + dyz)/2 − dz² is +0.55, with z along the axis of Vzz; V3's d orbitals hold 3.17 electrons, and dxy + dx²−y² − (dxz + dyz)/2 − dz² is +0.54, with z along the axis of Vzz. These counts move charge from anions to cations, so they compare only between sites with like neighbours, and to about 0.03 electron. A positive imbalance makes Vzz more positive, but uneven p orbitals, which aren't counted, often outweigh it.", "Where the asymmetry is near 1, Vzz's sign and axis say little.", "The remaining notes are on the crystal's structure and ground state.", "The crystal's relaxation began in space group C2/m with 13 atoms in the primitive cell, and didn't keep that symmetry.", "Against the structure on which the magnetic orders were first compared, the lowest one's relaxation strains the crystal by up to 1.6% and shifts atoms by up to 0.14 Å.", "The electrons with a U may settle in several states, and this is the lowest that a search found in this cell."]}, "run_times": {"this_property": ["r²SCAN+U single point with electric field gradients (26 atoms, 192 k-points, spin-polarised): 2.4 min on 16 vCPUs (AMD EPYC).", "r²SCAN+U single point (26 atoms, 192 k-points, spin-polarised): 2.6 min on 16 vCPUs (AMD EPYC).", "Together these used 81 vCPU-minutes."]}}